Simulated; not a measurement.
{"formula": "V3PdN", "space_group": "Cmcm", "property": "magnetic ground state among collinear orders", "method": {"name": "r²SCAN", "program": "dft", "known_error": "On metals of V to Ni other than oxides and halides in our tests, it told rightly whether a magnet has a net moment or is an antiferromagnet in 82 of 96, made strong magnets' net moments 14% too large on average, and gave moments to 13 of 22 that have no magnetic order. Its competing phases and elements may have used any of our builds. Put on one zero, their energies agreed within 0.13 meV per atom in nine of ten, but about one magnetic run in fifty ended in another state."}, "notes": ["The moments are spins alone, and a site's is that within a sphere whose radius is about 0.4 of its atom's shortest bond.", "A label such as V1 counts that element's sites, in the structure's order.", "Plain r²SCAN's moments in the antiferromagnetic metals that we tested were about right where the measured ones are large, but 1 to 2 μB too high where those are about 2 μB or less. Plain r²SCAN also gives moments, small or large, to many metals that have no magnetic order."], "caution": "Some of these results are doubtful; see the notes after them.", "structure": {"cell": {"a": 2.821, "b": 10.401, "c": 8.234}, "sites": [["V", "4c", 0, 0.0231, 0.25], ["V", "8f", 0, 0.3733, 0.0282], ["Pd", "4c", 0, 0.7498, 0.25], ["N", "4a", 0, 0, 0]], "relaxed_in": "r²SCAN", "starting_structure": "a calculated one from the Alexandria database"}, "values": {"magnetic_order": "antiferromagnetic", "kind_of_order_is_decided_in_this_method": true, "net_moment_μB_per_formula_unit": 0.0, "site_moments_μB": {"V1": [0.99, -0.99], "V2": [0.32, -0.32]}, "list_of_orders": [{"order": "the ground state's order (spins opposed in all of the V1–V1 pairs at 2.80 Å and all at 4.13 Å)", "energy_meV_per_magnetic_atom": -22}, {"order": "spins opposed in all of the V1–V1 pairs at 2.80 Å and none at 4.13 Å (0.6 μB on V)", "energy_meV_per_magnetic_atom": -5.3}, {"order": "no moments", "energy_meV_per_magnetic_atom": 0}]}, "ground_state": {"method": "r²SCAN", "program": "dft", "energy_above_hull_meV_per_atom": 100}, "notes_on_the_results": {"notes": ["By their coarse meshes of k-points, the list's energies can be several meV off.", "Spins are opposed in all of the V1–V1 pairs at 2.82 Å. The spins form alternating (112) layers, 2.3 Å apart. The pairs that N bridges at over 140° are V–N–V at 3.89 Å (180°) and 4.15 Å (180°), all opposed.", "This is the lowest state found from 23 collinear starts. The list's distances and energies, per magnetic atom, are from rougher runs with fewer k-points, on the structure relaxed from parallel spins. With the two compared states relaxed and with the full k-points, this state lies 28 meV per magnetic atom below the state without moments. The atoms that count as magnetic here are 1/3 of the V.", "In its magnetic order, a distortion strains the crystal by up to 0.4% and shifts atoms by up to 0.02 Å, which is averaged out in the structure that is given."]}}